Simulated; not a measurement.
{"formula": "Ra2SrSe3", "space_group": "P-3m1", "property": "point defect", "of": {"defect": "interstitial H"}, "method": {"name": "HSE06 supercell at one k-point, with the atoms held where r²SCAN+rVV10 left them after a search in PBEsol, and corrected for its size", "program": "VASP 6.6.1, with our DFT code for the band gap and the permittivities, and pydefect 0.10.1 for the correction", "known_error": "Hydrogen's levels were 0.09 eV from measured ones on average in eight semiconductors."}, "notes": ["Charges from +1 to −1 were calculated, in a supercell of 54 atoms whose images lie 14.0 Å apart. There, at one mean-value k-point, away from Γ, VASP relaxed twelve defect structures with PBEsol, and then, with r²SCAN+rVV10, the best at each charge that the defect held. A relaxation stops, often at its first step in the second functional, once it is predicted to gain under 4 meV more in the first or 8 meV in the second, and that gain is counted. One that runs out of steps may have up to 50 meV left. The size correction (after Kumagai and Oba) uses a static permittivity of 11.4 to 11.6 by axis.", "Only its likeliest places were calculated, so a lower one may have been missed. Only the nearest neighbours are listed, so longer bonds may be left out.", "The remaining notes are on the crystal's structure and ground state.", "Nearly all the compounds of Ra from which the hull is built are copies of like elements' compounds, so a missing competing phase is likelier than usual.", "The gap in r²SCAN+rVV10 is typically 20 to 30% too narrow, by our tests.", "With spin–orbit coupling a gap in r²SCAN+rVV10 is usually too narrow, so it needn't be nearer the real one than the gap without."], "caution": "Some of these results are doubtful; see the notes after them.", "values": {"host_band_gap_eV": 2.96, "stable_charges": [1, -1], "transition_levels": [{"charges": "+1/-1", "above_valence_band_eV": 1.7, "below_conduction_band_eV": 1.26}]}, "structure": {"cell": {"a": 4.67, "c": 11.512}, "sites": [["Ra", "2d", "1/3", "2/3", 0.3243], ["Sr", "1a", 0, 0, 0], ["Se", "1b", 0, 0, 0.5], ["Se", "2d", "1/3", "2/3", 0.8514]], "relaxed_in": "r²SCAN+rVV10", "starting_structure": "a guess, made by putting other elements into another crystal's structure, with its cell estimated from like compounds, by learned potentials and a fit to DFT's volumes"}, "ground_state": {"method": "r²SCAN+rVV10", "program": "our DFT code", "energy_above_hull_meV_per_atom": 22, "magnetic_order": "none"}, "notes_on_the_results": {"notes": ["VASP then ran HSE06 on four of the defect's structures and on the perfect cell, with the atoms held. Those are the states that were stable in r²SCAN or might become so, and the hybrid hasn't tested any other charge. The valence-band top is the perfect cell's highest level, moved by r²SCAN's step from its k-point to the true top, and the gap of 3.0 eV is HSE06's by our DFT code. These values leave out spin–orbit coupling, which narrows the ground state's gap by 0.14 eV.", "As the Fermi level rises through the gap, the defect's charge goes from +1 to −1. (+1/−1) lies 1.70 eV above the valence-band top and 1.26 eV below the conduction-band bottom. It takes more than one electron at once (negative U), and there the charge 0 lies 0.75 eV higher.", "Counting from the valence-band top, the study from r²SCAN+rVV10's energies, in the same gap, has (+1/−1) at 1.62 eV.", "At a charge of +1, it has 1 Se at 1.49 Å. At a charge of −1, it has 1 Sr at 2.50 Å and 3 Ra at 2.67 Å.", "HSE06 often makes so wide a gap too narrow, by a few tenths of an eV or, in the widest, by over 2 eV, so levels may lie further from one edge or both than is given, and one just inside the true gap may be missed."]}, "run_times": {"this_property": ["Our DFT code, r²SCAN single point, 2 runs (6 atoms): 9 s (50 k-points) and 15 s (243 k-points) on 4 vCPUs (Intel Xeon).", "Our DFT code, r²SCAN single point with band energies, 3 runs (6 atoms): from 8 s (72 k-points, bands at 4 k-points) to 17 s (50 k-points, bands at 52 k-points) on 4 vCPUs (Intel Xeon), summing to 38 s.", "Our DFT code, HSE06 single point with band energies (6 atoms, 50 k-points, bands at 1 k-point): 1.7 min on 16 vCPUs (Intel Xeon).", "Our DFT code, r²SCAN DFPT Γ-point phonons, permittivity and Born charges with their ground state (6 atoms, 72 k-points, 72-point k-mesh for the field's response in a reduced basis, 400-point k-mesh for the sum of the electric susceptibility): 3.1 min on 16 vCPUs (Intel Xeon).", "pydefect, finite-size charge corrections, 18 runs: 2 to 3 s each on 4 vCPUs (AMD EPYC), summing to 51 s.", "Its runs, timed or not, include those on the perfect crystal, and the semilocal search for the defect's structures."]}}